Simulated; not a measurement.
{"formula": "Mg2VN3", "space_group": "C2/c", "property": "electronic permittivity and Born charges", "method": {"name": "HSE06 perturbation theory, with the ions held, on the structure from r²SCAN", "program": "dft", "known_error": "In our tests of HSE06 on 19 crystals without moments, the electronic permittivity was typically 2% from the measured one, and at worst 35% too low."}, "notes": ["The indices and the reflectance, at normal incidence, hold well below the gap and above the vibrations, and the polarisability is by Clausius and Mossotti's relation. A single permittivity is a mean over directions, and the single index and the reflectance follow from the mean electronic permittivity. The principal indices are listed lowest first, and the birefringence is their spread.", "Tensors have x along a and y in the plane of a and b, and a Born tensor is that of the atom at its site's listed position, with a row for each direction of the field. An element's sites are numbered in the structure's order."], "caution": "Some of these results are doubtful; see the notes after them.", "values": {"electronic_permittivity": 6.78, "refractive_index": 2.6, "principal_refractive_indices": [2.337, 2.479, 2.954], "birefringence": 0.617, "reflectance_below_the_gap": 0.198, "electronic_polarisability_Å3_per_formula_unit": 10.5, "electronic_permittivity_tensor": [[6.07, 0, -1.27], [0, 6.15, 0], [-1.27, 0, 8.12]], "born_charges_e": [{"site": "Mg", "mean": 2.13, "tensor": [[2.4, -0.41, 0.08], [-0.5, 2.15, 0.8], [0.23, -0.38, 1.83]]}, {"site": "V", "mean": 5.09, "tensor": [[3.81, 0, -2.16], [0, 4.05, 0], [-2.04, 0, 7.42]]}, {"site": "N1", "mean": -2.88, "tensor": [[-2.27, 0, 0.22], [0, -4.79, 0], [0.59, 0, -1.59]]}, {"site": "N2", "mean": -3.23, "tensor": [[-3.17, 0.11, 0.89], [0.22, -1.78, 0.89], [0.5, 1.67, -4.74]]}]}, "structure": {"cell": {"a": 9.304, "b": 5.967, "c": 5.461, "beta": 118.22}, "sites": [["Mg", "8f", 0.1669, 0.0834, 0.0819], ["V", "4e", 0, 0.4157, 0.25], ["N", "4e", 0, 0.117, 0.25], ["N", "8f", 0.1505, 0.4347, 0.0602]], "relaxed_in": "r²SCAN", "starting_structure": "a guess, made by putting other elements into another crystal's structure, and relaxing or resizing it with learned potentials"}, "ground_state": {"method": "r²SCAN", "program": "dft", "energy_above_hull_meV_per_atom": 21, "magnetic_order": "none"}, "notes_on_the_results": {"notes": ["Where the gap without exact exchange is narrow or closed, as it is here, HSE06's electronic permittivity can be far off.", "The structure's stability wasn't tested in HSE06. In r²SCAN a vibration at Γ is imaginary, at 245i cm⁻¹.", "The remaining notes are on the crystal's structure and ground state.", "The crystal lies 21 meV per atom above another structure of this formula, one from the Materials Project in space group Cmc2_1.", "At its size, the gap in r²SCAN is typically 20 to 40% too narrow, by our tests, and can be under half the real one."]}, "run_times": {"this_property": ["HSE06 single point (12 atoms, 60 k-points): 19 s on 16 vCPUs (Intel Xeon).", "HSE06 DFPT permittivity and Born charges with their ground state (12 atoms, 60 k-points, further k-points of its own for the field's response): 84 s on 16 vCPUs (Intel Xeon).", "Together these used 27 vCPU-minutes."]}}